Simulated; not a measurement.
{"formula": "Ga4Al3", "space_group": "C2/m", "property": "electric field gradients and quadrupole couplings", "method": {"name": "r²SCAN", "program": "dft", "known_error": "In our tests on 74 crystals, 83 quadrupole couplings of various elements lay typically 10% from the measured ones, and within 25% four times in five, though small ones can be far off."}, "notes": ["The gradients are for atoms at rest. Vzz is the tensor's principal value of largest size. A coupling is the size of eQVzz/h, for the isotope's tabulated quadrupole moment Q (Stone, IAEA, INDC(NDS)-0833, 2021). A site's number counts its element's sites in the structure's order."], "caution": "Some of these results are doubtful; see the notes after them.", "values": {"sites": {"Ga1": {"Vzz_1e21_V_per_m2": -4.34, "asymmetry": 0.65, "isotope": "69Ga", "quadrupole_coupling_size_MHz": 18.0, "highest_NQR_line_MHz": 9.59}, "Ga2": {"Vzz_1e21_V_per_m2": -5.76, "asymmetry": 0.16, "isotope": "69Ga", "quadrupole_coupling_size_MHz": 23.8, "highest_NQR_line_MHz": 12.0}, "Al1": {"Vzz_1e21_V_per_m2": 0.63, "asymmetry": 1.0, "isotope": "27Al", "quadrupole_coupling_size_MHz": 2.25, "highest_NQR_line_MHz": 0.595}, "Al2": {"Vzz_1e21_V_per_m2": -0.83, "asymmetry": 0.44, "Vzz_axis": "at 51° to its shortest bond (to Ga)", "isotope": "27Al", "quadrupole_coupling_size_MHz": 2.96, "highest_NQR_line_MHz": 0.857}}}, "structure": {"cell": {"a": 13.185, "b": 2.956, "c": 7.243, "beta": 119.8}, "sites": [["Ga", "4i", 0.0682, 0, 0.42], ["Ga", "4i", 0.3582, 0, 0.0919], ["Al", "2a", 0, 0, 0], ["Al", "4i", 0.2387, 0, 0.3092]], "relaxed_in": "r²SCAN", "starting_structure": "a calculated one from the Alexandria database"}, "ground_state": {"method": "r²SCAN", "program": "dft", "energy_above_hull_meV_per_atom": 117, "magnetic_order": "none"}, "notes_on_the_results": {"notes": ["By Löwdin's projections, Al1's p orbital along the axis of Vzz holds 0.63 electrons, and the two across it 0.66 each on average; Al2's p orbital along the axis of Vzz holds 0.67 electrons, and the two across it 0.63 each on average. These counts move charge from anions to cations, so they compare only between sites with like neighbours, and to about 0.03 electron. In our tests an imbalance of under 0.2 electron followed the gradient poorly.", "At Ga1 and Ga2, a coarser mesh of k-points may change the gradient by up to a quarter, or by 0.04 × 10²¹ V/m² where it is small.", "Where the asymmetry is near 1, Vzz's sign and axis say little."]}, "run_times": {"this_property": ["r²SCAN single point with electric field gradients, 2 runs (7 atoms): 11 s (1,728 k-points) and 19 s (3,456 k-points) on 16 vCPUs (AMD EPYC).", "r²SCAN single point (7 atoms, 756 k-points): 10 s on 16 vCPUs (AMD EPYC).", "Together these used 11 vCPU-minutes."]}}